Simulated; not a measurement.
{"formula": "Hf8Ti2FeSb5", "space_group": "I422", "property": "plasma frequency and Fermi velocity", "method": {"name": "r²SCAN", "program": "The DFT code and BoltzTraP2 26.3.1", "known_error": "In our tests on 28 metals, its plasma frequencies missed the measured ones by 13% in the median and were mostly too high, most of all in the magnets Fe and FeSn, at 1.7 and 2.6 times the measured."}, "notes": ["BoltzTraP2 interpolated the bands from 457 irreducible k-points. The sums over the Fermi surface are at 300 K, without spin–orbit coupling. The plasma frequency is Drude's, unscreened. All electrons are taken to have one mean free path λ, which isn't calculated. Correlations that make electrons heavier are left out.", "These are the figures of the magnetic order that is given, and can change much with that order.", "The remaining notes are on the crystal's structure and ground state.", "r²SCAN can give a metal moments that are too large, or that the real one lacks, and can choose the wrong order."], "caution": "The crystal's structure or ground state is in some doubt; see the notes after the results.", "values": {"plasma_frequency_eV": 2.28, "rms_fermi_velocity_1e5_m_per_s": 2.42, "resistivity_times_mean_free_path_1e-16_ohm_m2": 25.3, "lowest_plasma_frequency_eV": 1.63, "highest_plasma_frequency_eV": 3.2, "resistivity_times_mean_free_path_along_best_axis_1e-16_ohm_m2": 13.7, "resistivity_times_mean_free_path_along_worst_axis_1e-16_ohm_m2": 44.1, "spin_polarisation_of_current_percent": -6}, "structure": {"cell": {"a": 10.907, "c": 5.436}, "sites": [["Hf", "16k", 0.0788, 0.2158, 0.2412], ["Ti", "4c", 0, 0.5, 0], ["Fe", "2a", 0, 0, 0], ["Sb", "2b", 0, 0, 0.5], ["Sb", "8j", 0.1579, 0.6579, 0.25]], "relaxed_in": "r²SCAN", "starting_structure": "a calculated one, made by putting other elements into a structure from the Materials Project or the Crystallography Open Database and relaxing it with the learned potential PET-OMat"}, "ground_state": {"method": "r²SCAN", "program": "dft", "energy_above_hull_meV_per_atom": 0, "magnetic_order": "ferromagnetic", "kind_of_order_is_decided_in_this_method": false}, "notes_on_the_results": {"notes": ["The plasma frequency is 1.63 eV in the ab plane and 3.20 along c, with a root mean square of 2.28.", "The resistivity times λ is 44.1 × 10⁻¹⁶ Ω m² in the ab plane and 13.7 along c, with a harmonic mean of 25.3.", "The mean plasma frequency is 1.56 eV for the majority spin and 1.66 eV for the minority spin, which add in squares. In these sums the two spins have 0.26 and 0.42 states per eV and atom, with root-mean-square velocities of 2.68 and 2.25 × 10⁵ m/s. With one relaxation time, the current's spin polarisation is 6%, in favour of the minority spin.", "The remaining notes are on the crystal's structure and ground state.", "The magnetic order is undecided, since the lowest states are too close to rank with confidence."]}, "run_times": {"this_property": ["r²SCAN single point with band energies, 7 runs (16 atoms, 320 k-points, spin-polarised): from 46 s (bands at 42 k-points) to 6.8 min (bands at 457 k-points) on 16 vCPUs, summing to 17 min.", "BoltzTraP2, band interpolation and Boltzmann transport, 4 runs (16 atoms, 17 bands): from 4 s (42 irreducible k-points) to 10 s (457 irreducible k-points) on 4 vCPUs (Intel Xeon), summing to 22 s.", "Together these used 4.5 vCPU-hours."]}}